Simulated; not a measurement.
{"formula": "C17H15NO2S", "space_group": "P-1", "property": "spin–orbit splittings at the band edges", "method": {"name": "r²SCAN with spin–orbit coupling", "program": "dft", "known_error": "In our tests on 11 semiconductors with no atom heavier than tellurium, r²SCAN's split-off energies were typically 5% under the measured ones (in Carrier and Wei, arXiv:cond-mat/0403409), while its gaps are usually too narrow, and its spin splittings have had only one test against measurement (Sakano et al., arXiv:1205.3005)."}, "notes": ["The bands, and so the gap, were made self-consistent with spin–orbit coupling, with no atom moved.", "The crystal has an inversion, which with time reversal keeps every level twofold, so no band's spins are split.", "Coordinates of k are in the reciprocal axes of the conventional cell.", "The remaining notes are on the crystal's structure and ground state.", "In a crystal of molecules, the gap in r²SCAN+rVV10 was typically 35 to 45% narrower than by G₀W₀ in our tests."], "structure": {"cell": {"a": 7.572, "b": 9.371, "c": 10.631, "alpha": 77.4, "beta": 72.17, "gamma": 80.77}, "sites": [["C", "2i", -0.0006, 0.1615, 0.3881], ["C", "2i", 0.0461, 0.0882, 0.2801], ["C", "2i", 0.0679, 0.4631, 0.3093], ["C", "2i", 0.0897, 0.958, 0.7616], ["C", "2i", 0.1457, 0.2128, 0.4315], ["C", "2i", 0.1717, 0.3745, 0.3822], ["C", "2i", 0.1896, 0.8124, 0.5446], ["C", "2i", 0.2772, 0.9305, 0.693], ["C", "2i", 0.3071, 0.4291, 0.4316], ["C", "2i", 0.3266, 0.8574, 0.5839], ["C", "2i", 0.3263, 0.6424, 0.1493], ["C", "2i", 0.2991, 0.3476, 0.9953], ["C", "2i", 0.348, 0.4121, 0.8607], ["C", "2i", 0.3763, 0.7039, 0.0132], ["C", "2i", 0.3741, 0.0739, 0.8137], ["C", "2i", 0.4372, 0.2898, 0.0588], ["C", "2i", 0.4649, 0.5826, 0.2128], ["H", "2i", 0.043, 0.5814, 0.7101], ["H", "2i", 0.048, 0.0171, 0.8446], ["H", "2i", 0.1122, 0.1921, 0.5411], ["H", "2i", 0.1919, 0.0644, 0.2275], ["H", "2i", 0.1532, 0.3431, 0.0509], ["H", "2i", 0.2289, 0.7574, 0.4586], ["H", "2i", 0.2795, 0.1484, 0.3964], ["H", "2i", 0.2418, 0.4567, 0.8099], ["H", "2i", 0.2677, 0.7464, 0.9639], ["H", "2i", 0.2896, 0.1709, 0.7778], ["H", "2i", 0.2998, 0.0239, 0.9157], ["H", "2i", 0.4017, 0.2411, 0.1643], ["H", "2i", 0.4721, 0.8406, 0.5284], ["H", "2i", 0.5201, 0.5505, 0.3947], ["H", "2i", 0.5057, 0.1053, 0.815], ["O", "2i", 0.3127, 0.3824, 0.5493], ["O", "2i", 0.4206, 0.9724, 0.7238], ["N", "2i", 0.4257, 0.527, 0.3514], ["S", "2i", 0.0877, 0.65, 0.2408]], "relaxed_in": "r²SCAN+rVV10", "starting_structure": "a measured one from the Crystallography Open Database"}, "values": {"r²SCAN_gap_without_the_coupling_eV": 2.86, "r²SCAN_gap_with_the_coupling_eV": 2.86, "valence_top_at": "zone-boundary point k = (0, 0.5, 0)", "conduction_bottom_at": "zone-boundary point k = (0.5, 0, 0)", "valence_spin_splitting_meV": 0, "valence_spin_splitting_coefficient_α_eV_Å": 0, "conduction_spin_splitting_meV": 0, "conduction_spin_splitting_coefficient_α_eV_Å": 0}, "ground_state": {"method": "r²SCAN+rVV10", "program": "dft", "energy_above_hull_meV_per_atom": 208, "magnetic_order": "none"}, "notes_on_the_results": {"notes": ["Without the coupling, neither edge is a threefold level that lies clear of the other bands, so no split-off energy is given.", "The remaining notes are on the crystal's structure and ground state.", "Its volume ends 7% smaller than in the measured structure from which it began. The calculation leaves out thermal and zero-point expansion."]}, "run_times": {"this_property": ["r²SCAN single point, 2 runs (72 atoms): 11 s (18 k-points) and 31 s (60 k-points) on 16 vCPUs (Intel Xeon).", "r²SCAN single point with band energies, 2 runs (72 atoms, 18 k-points): 49 s (bands at 77 k-points) and 51 s (bands at 51 k-points) on 16 vCPUs (Intel Xeon).", "r²SCAN+SOC single point with band energies (72 atoms, 18 k-points, with a search for the band edges over many further k-points): 47 s on 16 vCPUs (Intel Xeon).", "Together these used 50 vCPU-minutes."]}}